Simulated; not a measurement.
{"formula": "RuPO4", "space_group": "Cmcm", "property": "orbital make-up of the electronic states", "method": {"name": "r²SCAN, with Löwdin's projections of the states", "program": "our DFT code", "known_error": "In our tests on 61 crystals, our DFT code and VASP agreed within 0.05 eV on a centre and 1 point on a share nine times in ten, but another choice of orbitals often changes a share by 10 to 60% of itself, and typically moves a centre by 0.1 eV, or by 0.3 for an early metal's d and 0.7 for a metal's p."}, "notes": ["Our DFT code projects the states on free atoms' orbitals, made orthogonal by Löwdin's method, and our own script averages over energy, so counts and shares are approximate.", "A shell's centre is the mean energy of the middle 80% of its filled states, over all its element's atoms, and its marks are the means around their 10% and 90% points. Its count includes its share of the bonds, so a formally empty shell has one too.", "What a shell has below the lowest energy that is counted, as in the 2s bands of N, O and F, is left out, so its count can be short.", "Energies are from the valence-band top, and states are counted down to −12 eV. A shell may have gaps between its marks, so its centre is a mean and needn't be a level. Weight in a distant band can pull a mark far out, and the centre too.", "The shares of the highest filled and the lowest empty state are means over any states that are degenerate with them. Those within 0.3 eV can differ, since a flatter band nearby can outweigh that state.", "The rest of the states lies in shells that aren't named, such as most elements' outer s, or in no orbital, as between the atoms. Most metals' empty p shells aren't projected on, so their neighbours' counts and shares take in part of that weight.", "The remaining notes are on the crystal's structure and ground state.", "r²SCAN can choose the wrong magnetic order, or give one to a crystal that really has none."], "caution": "The crystal's structure or ground state is in some doubt; see the notes after the results.", "structure": {"cell": {"a": 5.21, "b": 7.843, "c": 6.415}, "sites": [["Ru", "4a", 0, 0, 0], ["P", "4c", 0, 0.3515, 0.25], ["O", "8f", 0, 0.2519, 0.0478], ["O", "8g", 0.2462, 0.4685, 0.25]], "relaxed_in": "r²SCAN", "starting_structure": "a calculated one from the Alexandria database"}, "values": {"filled_shells": {"Ru 4d": {"electrons_per_atom": 6.2, "centre_eV": -2.45, "lower_mark_eV": -7.5, "upper_mark_eV": -0.3}, "P 3p": {"electrons_per_atom": 1.0, "centre_eV": -7.56, "lower_mark_eV": -8.8, "upper_mark_eV": -4.1}, "O 2p": {"electrons_per_atom": 5.0, "centre_eV": -5.46, "lower_mark_eV": -8.9, "upper_mark_eV": -2.7}}, "shares_within_0.3_eV_of_the_valence_band_top_percent": {"Ru 4d": 74, "O 2p": 22, "P 3p": 1, "the rest": 3}, "shares_within_0.3_eV_of_the_conduction_band_bottom_percent": {"Ru 4d": 79, "O 2p": 18, "P 3p": 1, "the rest": 2}, "shares_of_the_highest_filled_state_percent": {"Ru 4d": 69, "O 2p": 27, "P 3p": 1, "the rest": 3}, "shares_of_the_lowest_empty_state_percent": {"Ru 4d": 78, "O 2p": 19, "P 3p": 1, "the rest": 2}}, "ground_state": {"method": "r²SCAN", "program": "our DFT code", "energy_above_hull_meV_per_atom": 35, "magnetic_order": "antiferromagnetic"}, "notes_on_the_results": {"notes": ["The remaining notes are on the crystal's structure and ground state.", "Without a U, the gap in r²SCAN of a compound with moments on an open d shell can be several times too narrow.", "The ground state leaves out spin–orbit coupling, which is strong on Ru, and can change or remove the moments, and with them the order and any gap."]}, "run_times": {"this_property": ["Our DFT code, r²SCAN single point with density of states (12 atoms, 245 k-points, 1,521-point k-mesh for the density of states, spin-polarised): 52 s on 16 vCPUs (AMD EPYC)."]}}